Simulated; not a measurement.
{"formula": "Sr2MgBi2", "space_group": "Cmc2_1", "property": "piezoelectric response", "method": {"name": "r²SCAN+rVV10, from the Berry phases and stresses of strained cells, the Born charges and the vibrations at Γ, at 0 K, with the response to a field in r²SCAN", "program": "dft", "known_error": "In our tests of r²SCAN on three crystals like wurtzite, d₃₃ was 2 to 20% from the measured one, and a soft crystal's coefficients, or those whose electrons' and atoms' parts largely cancel, can be much further off."}, "notes": ["The coefficients are the independent ones of one domain, in Voigt's notation, with x along a and y in the plane of a and b. e is for a held strain, and d for a free crystal. Both change sign in the inverted crystal.", "The remaining notes are on the crystal's structure and ground state.", "The ground state's two gaps alone don't show whether spin–orbit coupling has inverted the bands.", "Without spin–orbit coupling, the gap in r²SCAN+rVV10 of a compound of Pb, Bi or Po can be far wider than the real one, as it is in PbTe and Bi₂Te₃.", "With spin–orbit coupling a gap in r²SCAN+rVV10 is usually too narrow, unless the bands are inverted, so it needn't be nearer the real one than the gap without."], "caution": "Some of these results are doubtful; see the notes after them.", "structure": {"cell": {"a": 4.862, "b": 18.159, "c": 7.985}, "sites": [["Sr", "4a", 0, 0.0268, 0], ["Sr", "4a", 0, 0.2021, 0.3256], ["Mg", "4a", 0, 0.4047, 0.158], ["Bi", "4a", 0, 0.1725, 0.7499], ["Bi", "4a", 0, 0.4345, 0.7861]], "relaxed_in": "r²SCAN+rVV10", "starting_structure": "a calculated one from the Open Quantum Materials Database"}, "values": {"largest_longitudinal_e_C_per_m2": 0.62, "largest_longitudinal_d_pC_per_N": 36.3, "largest_shear_d_pC_per_N": 45.9, "size_of_hydrostatic_d_pC_per_N": 12.2, "largest_longitudinal_g_mV_m_per_N": 207, "largest_thickness_coupling_k2_percent": 7.9, "largest_shear_thickness_coupling_k2_percent": 13.5, "largest_clamped_film_e31f_C_per_m2": 0.87, "largest_harvesting_figure_GPa": 4.9, "e_C_per_m2": {"e15": -0.03, "e24": -0.19, "e31": 0.03, "e32": -0.45, "e33": 0.62}, "d_pC_per_N": {"d15": -1.0, "d24": -12.1, "d31": -4.0, "d32": -20.1, "d33": 36.3}, "elastic_constants_GPa": {"C11": 75.2, "C12": 24.8, "C13": 22.9, "C22": 56.2, "C23": 21.4, "C33": 31.5, "C44": 15.6, "C55": 27.0, "C66": 30.4}}, "ground_state": {"method": "r²SCAN+rVV10", "program": "dft", "energy_above_hull_meV_per_atom": 0, "magnetic_order": "none"}, "notes_on_the_results": {"notes": ["The longitudinal e is largest in size along c, at +0.62 C/m². Of that, +0.14 comes from the electrons with the atoms held, and +0.48 from the atoms' shifts, to which the vibration at 69 cm⁻¹ (75% Sr and 24% Bi, by kinetic energy) gives +0.40.", "A plate's most nearly longitudinal thickness vibration has a coupling k² of up to 7.9%, with the plate's normal along c. Along it, the static permittivity with the cell held is 16.2, and the stiffness against stretching is 32 GPa. A shear thickness vibration's k² is up to 13.5%, with the normal along (x, y, z) = (0.00, 0.50, 0.86). Its motion is along (x, y, z) = (0.00, 0.73, −0.68), with an e of 0.49 C/m² in size and a stiffness at zero field of 10.6 GPa. The static permittivity along that normal is 16.2.", "In a film that its substrate holds in the plane, the transverse coefficient e₃₁,f, which is the charge on its faces for a stretch in the plane, is up to 0.87 C/m² in size, with the film's normal along c. With that normal, e₃₁,f is −0.87 C/m² for a stretch along (x, y, z) = (0.00, 1.00, 0.00), against −0.42 for one across that. Of the −0.87, −0.10 comes from the electrons with the atoms held, and −0.77 from the atoms' shifts, to which the vibration at 69 cm⁻¹ (75% Sr and 24% Bi, by kinetic energy) gives −0.45. The harvesting figure e₃₁,f²/ε is up to 4.9 GPa, with the normal along c, where the film's relative permittivity is 17.6.", "In size, the largest longitudinal d is 36.3 pC/N, along c. The largest voltage coefficient g of a plate with electrodes on its faces, which is d over the free crystal's permittivity, both along its normal, is 207 mV m/N, along c. The largest shear coefficient of any cut is 45.9 pC/N in size, with the field along (x, y, z) = (0.00, 0.55, 0.83), and the shear in a plane that contains the field. The hydrostatic coefficient, which is the polarisation that an equal pressure on all sides gives, is 12.2 pC/N in size. For a field along the polar axis, in whichever sense gives the larger result, the least of the three principal strain coefficients is −20.1 pC/N.", "Spin–orbit coupling may invert the bands, and these values, which leave it out, could then be far off."]}, "run_times": {"this_property": ["r²SCAN+rVV10 finite-difference Γ-point phonons with their ground state (10 atoms, 60 k-points): 1.9 min on 16 vCPUs (AMD EPYC).", "r²SCAN DFPT permittivity and Born charges with their ground state (10 atoms, 60 k-points, 405-point k-mesh for the density and further k-points of its own for the field's response): 2.3 min on 16 vCPUs (AMD EPYC).", "r²SCAN+rVV10 single point with Berry-phase polarisation, 7 runs (10 atoms, 600 k-points): 25 to 55 s each on 16 vCPUs (AMD EPYC), summing to 5.3 min.", "Together these used 2.6 vCPU-hours."]}}